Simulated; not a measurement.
{"formula": "V2MnRh3", "space_group": "Cmmm", "property": "orbital make-up of the electronic states", "method": {"name": "r²SCAN, with Löwdin's projections of the states", "program": "our DFT code", "known_error": "In our tests on 61 crystals, our DFT code and VASP agreed within 0.05 eV on a centre and 1 point on a share nine times in ten, but another choice of orbitals often changes a share by 10 to 60% of itself, and typically moves a centre by 0.1 eV, or by 0.3 for an early metal's d and 0.7 for a metal's p."}, "notes": ["Our DFT code projects the states on free atoms' orbitals, made orthogonal by Löwdin's method, and our own script averages over energy, so counts and shares are approximate.", "A shell's centre is the mean energy of the middle 80% of its filled states, over all its element's atoms, and its marks are the means around their 10% and 90% points. Its count includes its share of the bonds, so a formally empty shell has one too.", "Energies are from the Fermi level, and states are counted down to −12 eV, or −17 for V 3d. A shell may have gaps between its marks, so its centre is a mean and needn't be a level. Weight in a distant band can pull a mark far out, and the centre too.", "Densities of states are of both spins, and are converged to about 5%, except beside narrow peaks and in dips. Those at the Fermi level are averaged over about 0.1 eV, so beside a steep edge they take in its tail.", "The rest of the states lies in shells that aren't named, such as most elements' outer s, or in no orbital, as between the atoms. Most metals' empty p shells aren't projected on, so their neighbours' counts and shares take in part of that weight.", "The remaining notes are on the crystal's structure and ground state.", "r²SCAN can give a metal moments that are too large, or that the real one lacks, and can choose the wrong order."], "structure": {"cell": {"a": 3.91, "b": 11.738, "c": 3.561}, "sites": [["V", "4i", 0, 0.3326, 0], ["Mn", "2a", 0, 0, 0], ["Rh", "2c", 0.5, 0, 0.5], ["Rh", "4j", 0, 0.1683, 0.5]], "relaxed_in": "r²SCAN", "starting_structure": "a calculated one from the Alexandria database"}, "values": {"filled_shells": {"V 3d": {"electrons_per_atom": 3.8, "centre_eV": -2.19, "lower_mark_eV": -4.7, "upper_mark_eV": -0.4}, "Mn 3d": {"electrons_per_atom": 5.5, "centre_eV": -2.82, "lower_mark_eV": -4.7, "upper_mark_eV": -1.0}, "Rh 4d": {"electrons_per_atom": 8.3, "centre_eV": -3.08, "lower_mark_eV": -4.9, "upper_mark_eV": -1.1}}, "states_at_the_fermi_level_per_eV_per_atom": 0.64, "mean_states_per_eV_per_atom_in_ranges_from_the_fermi_level": {"−1.5 to 0 eV": 1.02, "−0.3 to 0 eV": 0.75, "0 to 0.3 eV": 0.59, "0 to 1.5 eV": 1.04}, "shares_at_the_fermi_level_percent": {"V 3d": 46, "Rh 4d": 28, "Mn 3d": 11, "the rest": 15}, "states_at_the_fermi_level_per_eV_per_atom_of_its_element": {"V 3d": 0.88, "Mn 3d": 0.42, "Rh 4d": 0.37}}, "ground_state": {"method": "r²SCAN", "program": "our DFT code", "energy_above_hull_meV_per_atom": 13, "magnetic_order": "ferrimagnetic"}, "notes_on_the_results": {"notes": ["Within 1.5 eV of the Fermi level the density of states, per eV and atom and averaged over about 0.1 eV, is highest (1.72) at +1.00 eV. Within 1.5 eV of the Fermi level it is lowest (0.58) at +0.20 eV."]}, "run_times": {"this_property": ["Our DFT code, r²SCAN single point with density of states (6 atoms, 10×10×10 k-mesh, 18×18×18 k-mesh for the density of states, spin-polarised): 65 s on 16 vCPUs (AMD EPYC)."]}}